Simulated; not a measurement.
{"material": "amorphous SiO₂/largely crystalline HfO₂ with an oxide layer of 75% Al and 25% Nb", "family": "dipole layers between amorphous silica and largely crystalline hafnia", "design": {"dopant": "Nb", "codopant": "Al", "share": 75}, "added_cations_1e14_per_cm2": {"Al": 5.44, "Nb": 1.81}, "method": "Learned potentials made this structure. NEP89 quenched the two films, and PET-MAD relaxed them, and then, with every mass set to 25 u, melted the middle of the stack at 5000 K, held it at 3200 K for 4.5 ps, cooled it to 1400 K in 9 ps and then to 100 K, and relaxed it. r²SCAN at 500 eV (PAW, Γ point, dipole correction) then relaxed it for up to 12 steps, towards 0.12 eV/Å. Atoms tagged 0 stayed where the potentials put them, and those tagged 2 moved as one body. The undoped stacks' and crystalline oxides' values were calculated beforehand in the DFT code, with the same PAW files. A threshold shift is the vacuum step of a blank, which is the same stack with a layer of HfO₂, less this stack's.", "check_against_measurements": "This method missed its check: for six elements, differences between mean shifts were 0.32 V off, where 0.25 was allowed and predicting no change gives 0.44. That supports a large change's direction, and not its size. The other quantities are unchecked. Measured with Al alone, in other stacks: +40 mV for each 10¹⁴/cm² (Suarez-Segovia et al., IEEE Electron Device Letters), and +0.12 V for 0.56 nm of its oxide (Zheng et al., IEEE Transactions on Electron Devices, 2022). No measured shift was compared for Nb.", "limits": "There is no silicon channel, gate metal or fixed charge, and the layer was put at the interface by hand. The potentials have no explicit long-range electrostatics. PET-MAD's energies favour large dipoles more than r²SCAN's do, so it probably exaggerates differences between layers. The slab's free faces can set its gap. The melt's height is fixed by an assumed volume for each oxide, which the added thickness mostly repeats.", "note": "This is one small glass. Its step scatters from glass to glass by 0.6 to 1.2 V, depending on the layer, so only the mean of many is a prediction. A state's shares are as the DFT code divides it among the atoms, and another division would give other shares.", "zero_of_the_shifts": "The blank only adds HfO₂ to HfO₂, which should shift nothing, yet its vacuum step lies 0.26 ± 0.05 V from that of the stack with no layer, for an unknown cause. So the zero of these shifts is unsure by about that much, and those from the blank were mostly more negative than the measured ones.", "threshold_shift_of_all_cells_V": {"mean": 0.291, "standard_error": 0.074, "cells": 128, "mean_from_the_stack_with_no_layer": 0.556}, "r2SCAN": {"vacuum_step_hafnia_less_silica_eV": -2.449, "slab_gap_eV": 3.101, "highest_filled_state_shares": {"O": 0.95, "Si": 0.02, "Hf": 0.02, "Al": 0.01, "Nb": 0.0}, "lowest_empty_state_shares": {"O": 0.31, "Si": 0.0, "Hf": 0.09, "Al": 0.01, "Nb": 0.59}, "threshold_shift_V": 0.905, "largest_force_left_eV_per_angstrom": 0.184, "dopants": {"Al": {"effective_coordination_number": 4.17, "oxygen_bond_angstrom": 1.793, "share_of_its_oxygens_on_Si": 0.39, "share_of_its_oxygens_on_Hf": 0.52}, "Nb": {"effective_coordination_number": 4.4, "oxygen_bond_angstrom": 1.924, "share_of_its_oxygens_on_Si": 0.11, "share_of_its_oxygens_on_Hf": 0.56}}, "Si_O_Si_bridges": 42, "oxygens_on_one_Si": 12, "O_O_bonds": 0}, "structure_from_the_learned_potentials": {"cell_angstrom": [10.5, 10.5, 29.0], "elements": "O Si Si Si O O O Si O O O O O O O Si O O Si Si O O Si O O Si O O Si O Si O Si O Si O O O Si O O O O O Si Si O O O Si O O O O Si O O Si O O O O O Si O Si O Si Si Si O O O O O Hf O Hf O O Hf Hf Hf Hf Hf O O O Hf O O O O Hf O Hf O O O O O O O O O O O O O Hf O Hf Hf O Hf Hf O O O O Hf Hf O O O Hf O O Hf O Hf Hf Hf O O O Hf O O O O Hf O O O Al O O O Al O O O O Al O Al O Al Nb Nb O O O Al O", "tags": "1110101001101010110001001000111010000111111011110110101010000101001110101111211111112121212222212212122212221221222111112111222111222211221221211111111111111111111111", "positions_angstrom": [[0.581, 5.44, 10.061], [6.48, 9.633, 10.474], [4.933, 7.332, 11.994], [6.634, 8.382, 7.536], [7.768, 0.742, 13.849], [3.826, 2.789, 8.851], [7.846, 10.012, 11.253], [9.465, 2.589, 8.304], [0.504, 2.255, 7.84], [9.847, 0.97, 12.097], [3.062, 9.92, 11.138], [0.215, 10.23, 7.797], [4.013, 8.98, 15.35], [9.564, 5.928, 6.116], [5.414, 0.359, 10.445], [0.152, 10.073, 6.162], [9.807, 7.379, 11.269], [7.396, 4.794, 11.538], [8.408, 1.641, 5.867], [4.251, 2.934, 7.311], [5.741, 6.997, 7.538], [4.796, 0.271, 13.049], [5.97, 5.375, 7.459], [7.142, 5.053, 6.395], [5.262, 6.193, 10.884], [5.689, 0.572, 6.129], [8.088, 7.968, 6.993], [10.138, 7.206, 8.427], [0.02, 1.812, 10.896], [8.242, 2.632, 15.636], [6.225, 5.0, 10.481], [8.391, 1.663, 7.502], [3.863, 3.128, 10.416], [6.766, 9.087, 8.978], [2.854, 0.858, 6.175], [1.548, 0.157, 5.502], [4.211, 0.313, 5.459], [1.079, 0.918, 10.025], [0.222, 7.018, 9.934], [5.321, 7.156, 13.559], [5.357, 3.614, 10.947], [5.827, 1.244, 15.798], [2.885, 4.368, 10.579], [4.683, 4.481, 7.012], [2.253, 8.568, 11.387], [4.443, 7.382, 14.944], [3.207, 0.772, 15.232], [9.358, 2.284, 9.861], [3.076, 2.492, 6.25], [7.034, 1.965, 14.835], [5.783, 8.55, 11.421], [6.43, 4.784, 8.894], [1.533, 7.985, 10.046], [9.149, 4.119, 7.907], [10.236, 7.95, 12.756], [2.651, 0.53, 7.785], [3.346, 7.503, 11.885], [9.586, 7.378, 6.893], [9.504, 0.503, 5.468], [8.792, 3.213, 5.468], [6.974, 1.133, 5.278], [3.533, 1.907, 11.384], [6.045, 9.573, 6.623], [4.225, 0.447, 11.571], [5.433, 1.809, 7.166], [8.686, 4.574, 6.413], [7.473, 1.999, 11.637], [8.231, 0.754, 12.222], [1.393, 4.577, 11.162], [1.196, 0.878, 8.419], [0.738, 3.126, 11.44], [10.424, 8.464, 5.996], [8.397, 2.761, 20.191], [1.448, 10.118, 19.931], [6.313, 3.038, 13.893], [6.52, 9.092, 19.534], [10.175, 1.242, 21.907], [3.021, 3.652, 19.538], [4.75, 10.365, 19.2], [8.614, 5.252, 16.717], [1.787, 5.391, 14.464], [10.146, 3.823, 19.598], [10.3, 8.765, 19.657], [5.317, 1.514, 18.078], [6.675, 5.021, 23.295], [1.362, 2.393, 19.895], [4.927, 8.973, 23.66], [4.934, 2.803, 19.923], [4.927, 7.605, 22.189], [4.932, 7.921, 20.057], [3.171, 3.77, 21.709], [6.675, 6.488, 21.901], [10.179, 3.77, 21.712], [10.175, 5.019, 23.298], [3.173, 1.241, 21.904], [1.086, 0.946, 18.407], [4.922, 3.723, 23.66], [1.428, 8.969, 23.661], [3.266, 7.533, 18.065], [10.174, 6.489, 21.905], [3.318, 2.356, 17.799], [1.427, 3.722, 23.672], [1.424, 0.912, 23.722], [8.425, 0.916, 23.721], [8.617, 5.201, 19.392], [8.422, 6.167, 23.719], [6.682, 3.768, 21.712], [4.926, 0.914, 23.714], [6.268, 5.719, 18.593], [4.926, 2.355, 22.188], [6.683, 9.018, 21.706], [9.84, 3.516, 16.38], [1.425, 7.604, 22.186], [1.424, 6.166, 23.719], [8.426, 7.606, 22.187], [2.51, 2.54, 15.83], [0.909, 9.116, 15.67], [2.984, 6.898, 14.57], [0.037, 6.894, 13.98], [1.508, 7.637, 19.979], [10.175, 10.266, 23.292], [3.168, 9.05, 19.435], [9.854, 10.344, 18.53], [3.509, 5.109, 18.307], [3.177, 6.49, 21.905], [6.678, 10.269, 23.291], [10.177, 9.018, 21.705], [7.071, 0.413, 18.668], [6.864, 4.002, 19.579], [8.367, 8.131, 20.065], [1.424, 2.357, 22.196], [8.427, 2.359, 22.193], [3.174, 10.266, 23.291], [8.43, 3.724, 23.67], [8.499, 0.142, 16.303], [9.581, 2.344, 18.122], [3.174, 5.018, 23.296], [6.679, 1.24, 21.901], [6.644, 2.918, 17.969], [4.927, 6.166, 23.722], [8.429, 8.972, 23.662], [1.594, 6.214, 18.308], [3.174, 9.018, 21.704], [2.493, 10.126, 17.681], [0.74, 3.656, 15.023], [0.122, 7.602, 15.623], [1.088, 6.307, 16.311], [6.96, 8.064, 17.891], [6.38, 9.302, 14.916], [2.466, 9.739, 15.932], [8.877, 7.814, 16.079], [10.102, 7.175, 18.339], [9.091, 8.909, 13.44], [3.249, 4.118, 15.01], [6.702, 3.346, 12.258], [1.458, 4.964, 19.98], [8.56, 0.895, 17.88], [0.847, 1.687, 16.549], [4.729, 6.393, 17.852], [8.222, 6.58, 17.914], [8.155, 9.32, 15.092], [1.52, 5.317, 12.541], [0.558, 4.36, 17.841], [5.133, 6.667, 16.192], [4.878, 10.468, 14.751], [1.101, 8.8, 12.498]]}, "structure_after_r2SCAN": {"cell_angstrom": [10.5, 10.5, 29.0], "elements": "O Si Si Si O O O Si O O O O O O O Si O O Si Si O O Si O O Si O O Si O Si O Si O Si O O O Si O O O O O Si Si O O O Si O O O O Si O O Si O O O O O Si O Si O Si Si Si O O O O O Hf O Hf O O Hf Hf Hf Hf Hf O O O Hf O O O O Hf O Hf O O O O O O O O O O O O O Hf O Hf Hf O Hf Hf O O O O Hf Hf O O O Hf O O Hf O Hf Hf Hf O O O Hf O O O O Hf O O O Al O O O Al O O O O Al O Al O Al Nb Nb O O O Al O", "tags": "1110101001101010110001001000111010000111111011110110101010000101001110101111211111112121212222212212122212221221222111112111222111222211221221211111111111111111111111", "positions_angstrom": [[0.52, 5.336, 9.96], [6.497, 9.577, 10.483], [4.977, 7.285, 12.021], [6.634, 8.382, 7.536], [7.656, 0.61, 13.753], [3.826, 2.789, 8.851], [7.885, 10.028, 11.169], [9.465, 2.589, 8.304], [0.504, 2.255, 7.84], [9.841, 0.97, 12.109], [2.99, 9.882, 10.983], [0.215, 10.23, 7.797], [3.966, 8.775, 15.319], [9.564, 5.928, 6.116], [5.393, 0.265, 10.424], [0.152, 10.073, 6.162], [9.802, 7.325, 11.21], [7.34, 4.8, 11.56], [8.408, 1.641, 5.867], [4.251, 2.934, 7.311], [5.741, 6.997, 7.538], [4.706, 0.086, 12.952], [5.97, 5.375, 7.459], [7.142, 5.053, 6.395], [5.205, 6.173, 10.857], [5.689, 0.572, 6.129], [8.088, 7.968, 6.993], [10.138, 7.206, 8.427], [0.014, 1.811, 10.902], [8.143, 2.468, 15.477], [6.19, 4.988, 10.475], [8.391, 1.663, 7.502], [3.85, 3.094, 10.412], [6.766, 9.087, 8.978], [2.854, 0.858, 6.175], [1.548, 0.157, 5.502], [4.211, 0.313, 5.459], [1.068, 0.923, 10.025], [0.226, 6.933, 9.898], [5.297, 6.954, 13.582], [5.335, 3.593, 10.937], [5.7, 1.041, 15.662], [2.866, 4.326, 10.567], [4.683, 4.481, 7.012], [2.258, 8.51, 11.353], [4.38, 7.161, 14.951], [3.095, 0.523, 15.047], [9.368, 2.307, 9.868], [3.076, 2.492, 6.25], [6.897, 1.807, 14.725], [5.93, 8.46, 11.495], [6.43, 4.784, 8.894], [1.592, 7.811, 10.049], [9.149, 4.119, 7.907], [10.223, 7.897, 12.69], [2.651, 0.53, 7.785], [3.41, 7.583, 11.964], [9.586, 7.378, 6.893], [9.504, 0.503, 5.468], [8.792, 3.213, 5.468], [6.974, 1.133, 5.278], [3.528, 1.859, 11.367], [6.045, 9.573, 6.623], [4.162, 0.366, 11.487], [5.433, 1.809, 7.166], [8.686, 4.574, 6.413], [7.491, 2.017, 11.626], [8.223, 0.741, 12.174], [1.362, 4.549, 11.091], [1.196, 0.878, 8.419], [0.741, 3.11, 11.485], [10.424, 8.464, 5.996], [8.28, 2.35, 19.941], [1.217, 9.783, 19.638], [6.166, 2.911, 13.828], [6.376, 8.747, 19.299], [10.014, 0.838, 21.654], [2.861, 3.373, 19.275], [4.602, 10.016, 19.112], [8.565, 5.002, 16.499], [1.69, 5.238, 14.314], [10.045, 3.518, 19.372], [10.088, 8.458, 19.408], [5.112, 1.181, 17.94], [6.514, 4.617, 23.042], [1.226, 2.032, 19.65], [4.766, 8.569, 23.407], [4.788, 2.451, 19.677], [4.766, 7.201, 21.936], [4.773, 7.424, 19.617], [3.01, 3.366, 21.456], [6.514, 6.084, 21.648], [10.018, 3.366, 21.459], [10.014, 4.615, 23.045], [3.012, 0.837, 21.651], [0.795, 0.656, 18.154], [4.761, 3.32, 23.407], [1.267, 8.565, 23.408], [2.971, 7.37, 17.785], [10.013, 6.085, 21.652], [3.297, 2.262, 17.513], [1.266, 3.319, 23.419], [1.263, 0.508, 23.469], [8.264, 0.512, 23.468], [8.515, 4.832, 19.172], [8.26, 5.763, 23.466], [6.521, 3.364, 21.459], [4.765, 0.51, 23.461], [6.23, 5.373, 18.413], [4.765, 1.951, 21.935], [6.522, 8.614, 21.453], [9.823, 3.248, 16.131], [1.264, 7.2, 21.934], [1.263, 5.762, 23.466], [8.265, 7.202, 21.934], [2.438, 2.33, 15.571], [0.823, 8.878, 15.818], [2.917, 6.698, 14.564], [-0.024, 6.815, 13.89], [1.326, 7.325, 19.787], [10.014, 9.862, 23.039], [2.953, 8.801, 19.185], [9.539, 10.136, 18.46], [3.439, 5.0, 18.358], [3.016, 6.086, 21.652], [6.516, 9.866, 23.038], [10.016, 8.615, 21.452], [6.855, 0.051, 18.533], [6.766, 3.63, 19.349], [8.191, 7.723, 19.835], [1.263, 1.953, 21.943], [8.266, 1.955, 21.941], [3.013, 9.862, 23.038], [8.269, 3.32, 23.418], [8.346, -0.004, 16.229], [9.506, 2.095, 17.889], [3.013, 4.614, 23.043], [6.518, 0.836, 21.648], [6.657, 2.416, 17.811], [4.766, 5.762, 23.469], [8.268, 8.569, 23.409], [1.459, 5.947, 18.13], [3.013, 8.614, 21.451], [2.498, 10.09, 17.542], [0.667, 3.434, 14.735], [-0.005, 7.393, 15.567], [0.905, 6.005, 16.154], [6.815, 7.769, 17.663], [6.302, 9.126, 14.771], [2.406, 9.525, 15.845], [8.747, 7.635, 15.936], [9.958, 6.866, 18.132], [9.095, 8.872, 13.368], [3.153, 3.923, 14.764], [6.659, 3.328, 12.243], [1.276, 4.65, 19.816], [8.263, 0.8, 17.804], [0.76, 1.488, 16.31], [4.646, 6.313, 17.952], [8.063, 6.259, 17.704], [8.067, 9.19, 14.984], [1.482, 5.43, 12.388], [0.606, 3.999, 17.637], [5.011, 6.463, 16.236], [4.794, 10.246, 14.63], [1.096, 8.745, 12.458]]}, "run_times": ["melt and quench of 2 cells with the learned potential PET-MAD, 64 runs (166 atoms): 2,433 to 7,485 s each on 4 vCPUs (AMD EPYC, Intel Xeon).", "r²SCAN relaxation, 128 runs (166 atoms): 93 to 1,123 s each on 16 vCPUs (AMD EPYC, Intel Xeon).", "HSE06 single point, 4 runs (166 atoms): 483 to 681 s each on 16 vCPUs (AMD EPYC)."]}